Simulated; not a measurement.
{"formula": "Zr5Fe4Ir", "space_group": "P4/mmm", "property": "optical response and colour of a metal", "method": {"name": "r²SCAN", "program": "dft", "known_error": "In our tests on 21 metals, its reflectance near 633 nm missed the measured one by 4 percentage points in the median, but by 19 to 28 in copper, TiN and AuAl₂, and in an earlier test by 38 in VN."}, "notes": ["The spectrum is that of independent particles, without local fields or spin–orbit coupling. The free electrons' damping isn't calculated, but taken as 0.1 eV. The transitions between bands are smeared by 0.1 eV, and their lifetimes, which would smooth peaks and dips, are left out.", "A reflectance is a flat surface's at normal incidence, and the colour is that of its mirror reflection in daylight. They and ε are means over polarisations. The film is free-standing and has that mean ε, and the sunlight is AM1.5G. The sphere is far smaller than the wavelength, and a value for a range is a mean over photon energy.", "These are the figures of the magnetic order that is given, and can change much with that order. The plasma energy and colour can be far off if the moments are false.", "The lowest plasmon is taken as the first energy at which ε₁ rises through zero with an ε₂ under 2, or under 5 if that zero is sharp. The strongest peak of energy loss can lie far higher. Over 8 eV ε₁ often grazes zero, so the plasmon can be many eV wide, and another zero could have counted. Its energy hasn't been tested against measurement.", "The remaining notes are on the crystal's structure and ground state.", "r²SCAN puts the magnetic metals Cr, Fe and Co too low in energy beside many of their compounds, so one that has been made can seem unstable, most of all where that element is among its competing phases.", "r²SCAN can give a metal moments that are too large, or that the real one lacks, and can choose the wrong order."], "caution": "The crystal's structure or ground state is in some doubt; see the notes after the results.", "values": {"unscreened_plasma_energy_of_free_electrons_eV": 4.09, "least_unscreened_plasma_energy_over_polarisations_eV": 2.27, "polarisation_of_plasmon_and_onset": "across c", "lowest_plasmon_eV": 15.58, "interband_onset_eV": null, "reflectance_percent": {"450 nm": 49, "550 nm": 50, "633 nm": 52, "650 nm": 52}, "permittivity_at_633_nm": {"ε1": 2.1, "ε2": 20}, "interband_ε2": {"0.5 eV": 91, "0.75 eV": 32, "1 eV": 26, "1.25 eV": 26, "1.5 eV": 24, "2 eV": 19, "3 eV": 17, "5 eV": 13}, "colour_CIELAB": {"L*": 76, "a*": 2, "b*": 2, "C*": 2}, "sunlight_absorbed_by_an_opaque_piece_percent": 43, "daylight_through_a_10_nm_film_percent": 24, "width_of_hyperbolic_range_eV": 0.0, "absorption_of_a_small_sphere_in_water_um2_per_um3": {"400 to 700 nm": 13, "700 to 1350 nm": 5.7}, "mean_interband_ε2_from_800_to_2500_nm": 33}, "structure": {"cell": {"a": 3.227, "c": 16.231}, "sites": [["Zr", "1a", 0, 0, 0], ["Zr", "2g", 0, 0, 0.1999], ["Zr", "2g", 0, 0, 0.395], ["Ir", "1d", 0.5, 0.5, 0.5], ["Fe", "2h", 0.5, 0.5, 0.0996], ["Fe", "2h", 0.5, 0.5, 0.3013]], "relaxed_in": "r²SCAN", "starting_structure": "a guess, made by putting other elements into a known structure and scaling its cell"}, "ground_state": {"method": "r²SCAN", "program": "dft", "energy_above_hull_meV_per_atom": 127, "magnetic_order": "ferrimagnetic", "kind_of_order_is_decided_in_this_method": false}, "notes_on_the_results": {"notes": ["The free electrons' plasma energy is 4.09 eV (4.7 across c and 2.3 along c). The plasmon is given for light polarised across c, where the crystal conducts best. That polarisation's ε₁ first rises through zero at 1.71 eV, but with an ε₂ of 21 that is too damped to count as a plasmon. The lowest zero that is sharp, or has little loss, is the plasmon at 15.58 eV.", "For light polarised across c, the ε₂ of the transitions between bands is already over 1 at 0.3 eV, the lowest energy that is looked at, so no onset is given. A clear window, in which it stays under 1 just above the plasmon, is looked for only where the plasmon lies under 5 eV.", "The absorption of a small sphere of it in water has no strong, clear peak between 0.5 and 5 eV, but rises to 41 μm² per μm³ by 5 eV. The sphere's plasmon needs ε₁ near −3.5 and a small ε₂.", "From 1.16 eV to 1.59 eV, ε₁ is negative for one polarisation and positive for another, and that is the widest of several such stretches. But to count as hyperbolic it has to be larger in size than ε₂ in both, and no such range is 0.05 eV wide. Within that stretch it comes nearest at 1.23 eV, where ε is −2.9 + 27i across c and 2.8 + 25i along c.", "The remaining notes are on the crystal's structure and ground state.", "The magnetic order is undecided, since the lowest states are too close to rank with confidence."]}, "run_times": {"this_property": ["r²SCAN single point with independent-particle optics (10 atoms, 484 k-points, 242-point k-mesh for the optics, 177 bands, k·p interpolation between the k-points, spin-polarised): 6.1 min on 4 vCPUs (AMD EPYC)."]}}